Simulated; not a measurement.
{"formula": "Cr2Co3Zn", "space_group": "P4/mmm", "property": "magnetocrystalline anisotropy and orbital moments", "method": {"name": "r²SCAN with spin–orbit coupling, in the projected form, by second variation, summed by tetrahedra", "program": "dft", "known_error": "On 20 ferromagnetic metals in our tests, given their measured structures and orders, it had the measured easy direction for 16 and the anisotropy constant within a factor of two for 10, but another order can reverse its sign. r²SCAN has no unique form for spins that can tilt. On 60 random magnets with small cells, in the DFT code but with smearing, older PAW data and coarser k-meshes, the spin–orbit part in its multicollinear form, which we trust less, differed from the projected form's by a median of 21%, and had the other sign for 6. In the projected form, second variation came within 10% of self-consistent runs for 56 of the 58 of those that had both."}, "notes": ["These values belong to the calculated collinear order, which may well not be the real one, and another order would have others.", "Spin–orbit coupling is added to the collinear state by second variation. In r²SCAN the spin moments within atomic spheres are Cr 1.34, Co1 1.44, Co2 1.08, Zn −0.05 μB. The magnetic atoms are taken to be those of Cr, Co1 and Co2.", "The anisotropy is for 0 K, and includes the dipolar energy. We haven't tested the orbital moments against measurements.", "An element's sites are numbered as they come in the structure.", "The remaining notes are on the crystal's structure and ground state.", "r²SCAN puts the magnetic metals Cr, Fe and Co too low in energy beside many of their compounds, so one that has been made can seem unstable, most of all where that element is among its competing phases.", "r²SCAN can give a metal moments that are too large, or that the real one lacks, and can choose the wrong order."], "caution": "Some of these results are doubtful; see the notes after them.", "values": {"anisotropy_constant_MJ_per_m3": -0.13, "anisotropy_energy_meV_per_magnetic_atom": -0.011, "easy_plane_at_right_angles_to": "c", "direction_is_clear_of_the_k_point_error": true, "field_that_turns_it_out_of_the_plane_T": 0.32, "spin_magnetisation_T": 1.02, "orbital_moments_μB": {"spins along c": {"Cr": 0.003, "Co1": 0.041, "Co2": 0.034}, "spins along a": {"Cr": 0.0, "Co1": 0.041, "Co2": 0.037}}}, "structure": {"cell": {"a": 2.822, "c": 8.589}, "sites": [["Cr", "2g", 0, 0, 0.1663], ["Co", "1c", 0.5, 0.5, 0], ["Co", "2h", 0.5, 0.5, 0.3196], ["Zn", "1b", 0, 0, 0.5]], "relaxed_in": "r²SCAN", "starting_structure": "a calculated one from the Alexandria database"}, "ground_state": {"method": "r²SCAN", "program": "dft", "energy_above_hull_meV_per_atom": 165, "magnetic_order": "ferromagnetic"}, "notes_on_the_results": {"notes": ["The spins lie in the plane at right angles to c. Along c they cost 0.0111 meV per magnetic atom more, so K = −0.130 MJ/m³, to within about 0.028 from the k-points and how they are summed.", "In meV per magnetic atom, the energy along a less that along c is made of −0.0010 from spin–orbit coupling in second variation with smearing, −0.0023 from removing the smearing and −0.0078 from the dipolar fields between the atoms (without a sample's shape). Half the change in each element's spin–orbit energy is Cr −0.0094, Co +0.0057, Zn +0.0030. That splits what two elements cause together equally between them, and would add up to the first part if second order were exact. The shares leave out what removing the smearing adds, so they are at best a rough guide to which element causes the anisotropy.", "Orbital moments are means over a site's atoms, projected on orthogonalised (Löwdin) atomic orbitals, in second variation, and positive where parallel to the atom's spin.", "As a magnet it has no easy axis, and so no magnetic hardness.", "The elements' parts nearly cancel, so second variation may be far off a self-consistent result.", "The dipolar part is summed over the spin density of the run without spin–orbit coupling. It leaves out each atom's field on itself, taking an atom to be all the points that lie nearest to it. With touching spheres as the atoms, it would be −0.0077 meV per magnetic atom, in place of −0.0078.", "In its projected form, r²SCAN sees the spin density only along the direction that is being tested, so a tilt of the spins away from that direction has no exchange field.", "The finest k-mesh has 6,760 points. The directions' energies are summed on it by tetrahedra, which have no smearing but converge more slowly with the k-mesh. The density, the spin and orbital moments and the elements' shares have a Gaussian smearing of 0.1 eV. The PAW data and the cutoff, of 561 eV, are the defaults of the DFT code."]}, "run_times": {"this_property": ["r²SCAN single point (6 atoms, 845 k-points, spin-polarised): 16 s on 4 vCPUs (Intel Xeon).", "NumPy and SciPy, dipolar sum over the spin density: 3 s on 4 vCPUs (Intel Xeon).", "r²SCAN single point with force-theorem magnetic anisotropy, continued from the converged state (6 atoms, 845 k-points, 6,760-point k-mesh for the non-self-consistent bands, spin-polarised): 2.6 min on 4 vCPUs (Intel Xeon).", "Together these used 12 vCPU-minutes."]}}